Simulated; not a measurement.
{"formula": "Ac2CuO4", "space_group": "I4/mmm", "property": "Bader charges", "method": {"name": "r²SCAN+U (U = 3 eV on Cu), with Bader's analysis of the density", "program": "our DFT code", "known_error": "In our tests on over 100 crystals, our DFT code's and VASP's mean charges of an element differed by 0.01 e in the median, and by about 0.3 e at most, in perchlorates, where our DFT code's match a calculation with all the electrons."}, "notes": ["Sites are numbered by element in the order of the structure's list, and are given only where an element's atoms differ by 0.05 e or more.", "A Bader charge is not an oxidation state: in a salt it's usually smaller, and in an alloy it also counts how the atoms share the space.", "Our own script averages the atoms' charges, and gives any maximum of the density on a bond between two like atoms of a non-metal or metalloid to those atoms.", "The values leave out spin–orbit coupling.", "The remaining notes are on the crystal's structure and ground state.", "In our tests on ten oxides and oxychlorides of divalent Cu, the gap in r²SCAN with a U missed measured ones by 0.4 eV on average, and was from 1.0 too narrow to 0.4 too wide.", "r²SCAN+U can choose the wrong magnetic order, or give one to a crystal that really has none."], "structure": {"cell": {"a": 3.852, "c": 13.794}, "sites": [["Cu", "2a", 0, 0, 0], ["Ac", "4e", 0, 0, 0.362], ["O", "4c", 0, 0.5, 0], ["O", "4e", 0, 0, 0.1816]], "relaxed_in": "r²SCAN+U (U = 3 eV on Cu)", "starting_structure": "a calculated one from the Alexandria database"}, "values": {"mean_charges_e": {"Cu": 1.13, "Ac": 2.23, "O": -1.4}, "charges_of_unlike_sites_e": {"O1": -1.33, "O2": -1.47}, "mean_basin_volumes_Å3": {"Cu": 8.6, "Ac": 20.6, "O": 13.1}}, "ground_state": {"method": "r²SCAN+U", "program": "our DFT code", "energy_above_hull_meV_per_atom": 0, "magnetic_order": "antiferromagnetic"}, "run_times": {"this_property": ["Our DFT code, r²SCAN+U single point with Bader charges (14 atoms, 200 k-points, spin-polarised): 28 s on 16 vCPUs (Intel Xeon)."]}}